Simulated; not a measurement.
{"formula": "SrAl2S4", "space_group": "Fddd", "property": "orbital make-up of the electronic states", "method": {"name": "r²SCAN, with Löwdin's projections of the states", "program": "our DFT code", "known_error": "In our tests on 61 crystals, our DFT code and VASP agreed within 0.05 eV on a centre and 1 point on a share nine times in ten, but another choice of orbitals often changes a share by 10 to 60% of itself, and typically moves a centre by 0.1 eV, or by 0.3 for an early metal's d and 0.7 for a metal's p."}, "notes": ["Our DFT code projects the states on free atoms' orbitals, made orthogonal by Löwdin's method, and our own script averages over energy, so counts and shares are approximate.", "A shell's centre is the mean energy of the middle 80% of its filled states, over all its element's atoms, and its marks are the means around their 10% and 90% points. Its count includes its share of the bonds, so a formally empty shell has one too.", "Energies are from the valence-band top, and states are counted down to −17 eV. A shell may have gaps between its marks, so its centre is a mean and needn't be a level. Weight in a distant band can pull a mark far out, and the centre too.", "The shares of the highest filled and the lowest empty state are means over any states that are degenerate with them. Those within 0.3 eV can differ, since a flatter band nearby can outweigh that state.", "The rest of the states lies in shells that aren't named, such as most elements' outer s, or in no orbital, as between the atoms. Most metals' empty p shells aren't projected on, so their neighbours' counts and shares take in part of that weight.", "The empty d shell of Sr is projected on for the shares, and not for the counts.", "The d shell of Sr is wide enough to take in part of the neighbours' states, so its weight in the filled states can be too high.", "The remaining notes are on the crystal's structure and ground state.", "The gap in r²SCAN is typically 20 to 30% too narrow, by our tests."], "structure": {"origin_choice": 2, "cell": {"a": 12.174, "b": 20.55, "c": 21.04}, "sites": [["Sr", "8a", 0.125, 0.125, 0.125], ["Sr", "8b", 0.125, 0.125, 0.625], ["Sr", "16g", 0.125, 0.125, 0.3736], ["Al", "32h", 0.084, 0.303, 0.2499], ["Al", "32h", 0.1219, 0.2627, 0.7504], ["S", "32h", 0.0007, 0, 0.9189], ["S", "32h", 0.0009, 0.2503, 0.6693], ["S", "32h", 0.0097, 0.3459, 0.4992], ["S", "32h", 0.014, 0.0747, 0.7507]], "relaxed_in": "r²SCAN", "starting_structure": "a calculated one from the Materials Project"}, "values": {"filled_shells": {"Al 3p": {"electrons_per_atom": 1.6, "centre_eV": null, "lower_mark_eV": null, "upper_mark_eV": -1.4}, "S 3p": {"electrons_per_atom": 4.9, "centre_eV": -1.67, "lower_mark_eV": -4.0, "upper_mark_eV": -0.4}}, "shares_within_0.3_eV_of_the_valence_band_top_percent": {"S 3p": 94, "Sr 4d": 3, "Al 3p": 1, "the rest": 3}, "shares_within_0.3_eV_of_the_conduction_band_bottom_percent": {"Sr 4d": 49, "Al 3p": 15, "S 3p": 5, "the rest": 31}, "shares_of_the_highest_filled_state_percent": {"S 3p": 96, "Sr 4d": 1, "the rest": 2}, "shares_of_the_lowest_empty_state_percent": {"Sr 4d": 57, "Al 3p": 19, "S 3p": 4, "the rest": 19}}, "ground_state": {"method": "r²SCAN", "program": "our DFT code", "energy_above_hull_meV_per_atom": 0, "magnetic_order": "none"}, "notes_on_the_results": {"notes": ["Part of Al 3p lies far down, among the s bands, which pull its lower mark down to −12.0 eV, and can pull its centre too, which comes out at −5.90 eV, so neither is given as a value."]}, "run_times": {"this_property": ["Our DFT code, r²SCAN single point with density of states, 2 runs (56 atoms, 3×3×3 k-mesh, 6×6×6 k-mesh for the density of states): 2.5 to 2.6 min each on 16 vCPUs (AMD EPYC).", "Of these, the runs added for the analysis of the shells (methods run: r²SCAN) used 42 vCPU-minutes.", "Of these, the runs added for the analysis of the band edges (methods run: r²SCAN) used 40 vCPU-minutes.", "A calculation may also rest on runs that weren't added for it."]}}